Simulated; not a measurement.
{"formula": "BaAg2SiTe3Se", "space_group": "Cm", "property": "spin–orbit splittings at the band edges", "method": {"name": "r²SCAN with spin–orbit coupling", "program": "dft", "known_error": "In our tests on 11 semiconductors with no atom heavier than tellurium, r²SCAN's split-off energies were typically 5% under the measured ones (in Carrier and Wei, arXiv:cond-mat/0403409), while its gaps are usually too narrow, and its spin splittings have had only one test against measurement (Sakano et al., arXiv:1205.3005)."}, "notes": ["The bands, and so the gap, were made self-consistent with spin–orbit coupling, with no atom moved.", "Coordinates of k are in the reciprocal axes of the conventional cell.", "The remaining notes are on the crystal's structure and ground state.", "r²SCAN+rVV10 puts Cu's and Ag's filled d levels too high, so such a compound's gap is typically 0.6 to 1.1 eV too narrow, and can close."], "values": {"r²SCAN_gap_without_the_coupling_eV": 0.57, "r²SCAN_gap_with_the_coupling_eV": 0.58, "valence_top_at": "near k = (1, 0.01, −0.5)", "conduction_bottom_at": "near k = (1, 0.01, −0.5)", "valence_spin_splitting_meV": 3, "valence_spin_splitting_coefficient_α_eV_Å": 0.2, "conduction_spin_splitting_meV": 2, "conduction_spin_splitting_coefficient_α_eV_Å": 0.16}, "structure": {"cell": {"a": 8.71, "b": 10.627, "c": 6.682, "beta": 129}, "sites": [["Ag", "4b", 0, 0.2455, 0], ["Ba", "2a", 0.4704, 0, 0.4631], ["Si", "2a", 0.9923, 0, 0.5172], ["Te", "2a", 0.6442, 0, 0.1039], ["Te", "4b", 0.1497, 0.1951, 0.5064], ["Se", "2a", 0.0096, 0, 0.8706]], "relaxed_in": "r²SCAN+rVV10", "starting_structure": "a calculated one from the Open Quantum Materials Database"}, "ground_state": {"method": "r²SCAN+rVV10", "program": "dft", "energy_above_hull_meV_per_atom": 38, "magnetic_order": "none"}, "notes_on_the_results": {"notes": ["Without the coupling, neither edge is a threefold level that lies clear of the other bands, so no split-off energy is given.", "Spins at the valence edge: the band's two branches lie 2.6 meV apart. The edge lies 0.007 Å⁻¹ from the zone-boundary point k = (1, 0, −0.5), where time reversal makes them meet, and under 1 meV higher than the band there. Near that point they part by 2αk, with a linear coefficient α of 0.20 eV Å roughly across [3 0 −1] and next to nothing along it. The spins turn the opposite way to k as k goes round the point, in Dresselhaus's pattern. Their component along any one axis makes up at most 58% of their squared length, with each direction of k weighted by its splitting squared. Rashba's pattern makes up 2% of the spins' squared length, with the same weights.", "Spins at the conduction edge: the band's two branches lie 1.9 meV apart. The edge lies 0.007 Å⁻¹ from the zone-boundary point k = (1, 0, −0.5), where time reversal makes them meet, and under 1 meV lower than the band there. Near that point they part by 2αk, with a linear coefficient α of 0.16 eV Å along [0 1 0], 0.06 roughly along [1 0 −3], and next to nothing at right angles to both. The spins mix Rashba's pattern with Dresselhaus's. Their component along any one axis makes up at most 89% of their squared length, with each direction of k weighted by its splitting squared. Rashba's pattern makes up 64% of the spins' squared length, with the same weights."]}, "run_times": {"this_property": ["r²SCAN single point, 2 runs (8 atoms): 11 s (45 k-points) and 26 s (168 k-points) on 4 vCPUs (AMD EPYC).", "r²SCAN single point with band energies (8 atoms, 90 k-points, bands at 161 k-points): 20 s on 16 vCPUs (AMD EPYC).", "r²SCAN single point with band energies, 2 runs (8 atoms, 90 k-points): 18 s (bands at 17 k-points) and 24 s (bands at 15 k-points) on 4 vCPUs (AMD EPYC).", "r²SCAN+SOC single point with band energies (8 atoms, 60 k-points, with a search for the band edges over many further k-points): 50 s on 16 vCPUs (AMD EPYC).", "Together these used 24 vCPU-minutes."]}}